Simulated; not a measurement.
{"stack_from_the_bottom_up": "Ru(0001) | PtSi(010)", "subject": "The electrical resistance and the adhesion of a clean, sharp join of two conductors, as at the floor of a via in a chip's wiring.", "series": ["Sharp joins with Ru(0001) (what changes is the other conductor, and with it the match of the lattices)", "Sharp joins with PtSi(010) (what changes is the other conductor, and with it the match of the lattices)"], "method": {"structure": "Plane-wave PAW r²SCAN in our DFT code, at 0 K, with a smooth cutoff centred on 570 eV and no spin–orbit coupling. The slab has 164 atoms and 101 Å², with vacuum beyond it and a dipole correction. Its crystals share one plane lattice, at which each bulk was relaxed along the normal. Each lead's outer planes keep that bulk's spacing, and the upper ones move as one block. The rest was relaxed with 8 k-points in the plane and 0.2 eV of Gaussian smearing, without spin.", "search": "The learned potentials PET-MAD-XS and PET-MAD proposed forms, in 900 relaxations and short anneals. Those varied each crystal's translation and twin, and the number of each lead's atoms at its face (by whole formula units), which come from or go to its bulk. The first, independent searches ended 0.00 and 0.01 J/m² over PET-MAD's lowest, and others went on from their forms, so a lower one may well exist. r²SCAN relaxed 7 forms, and the lowest that kept both leads' crystals whole is given, whose start PET-MAD had put 0.03 J/m² over its own. The faces, their terminations and orientation, and the repeat were chosen, and not searched. The interfaces were kept sharp, so mixing and reaction weren't tried.", "resistance": "Landauer transmission at zero bias between two semi-infinite perfect crystals, from plane-wave PAW DFT in our DFT code, in r²SCAN, PBEsol, LAK (the meta-GGA of Lebeda, Aschebrock and Kümmel) and PBEsol+SOC (with spin–orbit coupling), all on one structure. The junction's potential comes from a slab of 304 atoms, with about 15 Å or more of each crystal, k-points that span 38 Å or more, a Gaussian smearing of 0.1 eV and no search for lower electronic states. Each crystal's potential comes from a bulk run of its own. The plane waves fade out smoothly around 570 eV in r²SCAN, 360 eV in PBEsol, 570 eV in LAK and 360 eV in PBEsol+SOC. The conductance per area, G, is averaged over the electrons' energies at 300 K, with the atoms at rest, and is summed over 56 inequivalent k-points in r²SCAN, on a fixed mesh of 18×6. With G₁ and G₂ the perfect crystals' ballistic conductances, the specific resistance is 1/G − (1/G₁ + 1/G₂)/2, a formula that takes the arriving electrons' directions to be randomised. 1 fΩ m² is 10⁻¹⁵ Ω m².", "adhesion": "The work of adhesion parts two materials. A bare lead is left with a perfect, pure face, for which any atoms come from or go to its bulk. Each half keeps the stack's plane lattice, and was shaken and relaxed by r²SCAN, with no search for reconstructions. The energies are single points with 16 k-points and 0.15 eV of smearing, extrapolated to none, each with a search for lower electronic states, which tries other magnetic orders in r²SCAN only. PBEsol and RPBE use r²SCAN's structures, scaled evenly to their own mean volume of the two leads."}, "checks_and_errors": {"resistance": "This method missed its lab check. On sharp joins of 27 pairs of elemental metals, the main method differed from the resistances measured in cold, mostly sputtered multilayers by a factor of 1.8 on average, with 16 too high, and several off by over threefold. A magnet counted by a quarter of the sum of its two spins' resistances. Without the 4 pairs that mix most in those samples the mean factor was 1.6. Where two pairs' measurements differ by over 75%, it ordered them rightly 83% of the time. Through a layer of h-BN it was many orders of magnitude under the one measurement, whose transferred sheet may not have been in clean contact. We found no usable measurement for a conducting liner, a residue or a compound's join. As a second code, SIESTA with TBtrans repeated 88 of our smaller junctions in PBEsol, on the same structures and by the same formula. Of those, 53 had a liner or residue, and 81 were drawn at random. It gave no result on 2 more. It hadn't finished 2 more. Our DFT code's whole resistance differed from SIESTA's by a median 1.9%, and by at most 17%.", "adhesion": "Works of adhesion missed our lab check, on 12 similar pairs, nearly all with Cu. Clean cells at 0 K differed from the measurements, most of which were made hot, by 99% of their size on average (10 too high).", "our_tests_of_these_stacks": "In 12 stacks, longer leads with refined k-points moved the resistance by under 4%, but by 9% through graphene. In eight, denser k-points moved the work by under 1%. Relaxing 4 Å more of each lead moved the work by up to 3%, and the resistance by up to 4% in six joins and by 5, 9 and 21% through three crystalline films. In 12 joins drawn at random, a search of twice the effort from another seed found a form over 0.01 J/m² lower once, by 0.02 J/m². Another orientation can change both values far more. ", "limits": "A real join is often rough, mixed or contaminated. A small repeat has no widely spaced misfit dislocations, and fixes the crystals' orientation and strain."}, "layers_in_r²SCAN": {"lower Ru": {"crystal": "hcp", "surface_cells": 16, "principal_strains_in_the_plane_percent": [1.9, -2.4], "strain_along_the_normal_percent": 0.1}, "upper PtSi": {"crystal": "MnP type", "axes_of_its_indices_A": [5.6, 3.6, 6.0], "surface_cells": 3, "principal_strains_in_the_plane_percent": [2.5, -1.8], "strain_along_the_normal_percent": -0.4, "least_angle_between_its_closest_rows_and_those_of_the_crystal_below_deg": 8}, "atoms_added_to_the_lower_and_the_upper_lead's_perfect_face": [0, 0]}, "resistance": {"by_method": {"r²SCAN": {"specific_resistance_fOhm_m2": 2.3, "conductance_per_fOhm_m2": 0.2641, "perfect_crystal's_ballistic_conductance_per_fOhm_m2": {"lower Ru": 1.69, "upper PtSi": 0.42}, "percent_of_channels_reflected": {"lower Ru": 84.4, "upper PtSi": 37.2}, "percent_that_must_reflect_for_want_of_a_channel_at_the_same_wavevector_of_this_cell": {"lower Ru": 75.0, "upper PtSi": 0.0}, "change_in_the_resistance_on_every_other_k_point_percent": -3.4}, "PBEsol": {"specific_resistance_fOhm_m2": 2.25, "conductance_per_fOhm_m2": 0.2682, "perfect_crystal's_ballistic_conductance_per_fOhm_m2": {"lower Ru": 1.68, "upper PtSi": 0.424}, "percent_of_channels_reflected": {"lower Ru": 84.0, "upper PtSi": 36.7}, "percent_that_must_reflect_for_want_of_a_channel_at_the_same_wavevector_of_this_cell": {"lower Ru": 75.0, "upper PtSi": 0.0}, "change_in_the_resistance_on_every_other_k_point_percent": -3.0}, "LAK": {"specific_resistance_fOhm_m2": 2.34, "conductance_per_fOhm_m2": 0.2607, "perfect_crystal's_ballistic_conductance_per_fOhm_m2": {"lower Ru": 1.69, "upper PtSi": 0.417}, "percent_of_channels_reflected": {"lower Ru": 84.6, "upper PtSi": 37.5}, "percent_that_must_reflect_for_want_of_a_channel_at_the_same_wavevector_of_this_cell": {"lower Ru": 75.0, "upper PtSi": 0.0}, "change_in_the_resistance_on_every_other_k_point_percent": -4.0}, "PBEsol+SOC": {"specific_resistance_fOhm_m2": 2.46, "conductance_per_fOhm_m2": 0.2477, "perfect_crystal's_ballistic_conductance_per_fOhm_m2": {"lower Ru": 1.67, "upper PtSi": 0.392}, "percent_of_channels_reflected": {"lower Ru": 85.1, "upper PtSi": 36.9}, "percent_that_must_reflect_for_want_of_a_channel_at_the_same_wavevector_of_this_cell": {"lower Ru": 76.0, "upper PtSi": 0.0}, "change_in_the_resistance_on_every_other_k_point_percent": -4.2}}, "range_across_methods_as_percent_of_their_mean": 9.1, "what_it_adds_to_a_via_of_10_by_10_nm_in_r²SCAN_ohm": 23.0, "specific_resistance_if_the_join_scattered_every_electron_at_random_from_r²SCAN's_leads_fOhm_m2": 1.49}, "adhesion": {"lower Ru | upper PtSi": {"work_of_adhesion_J_m2": {"r²SCAN": 3.51, "PBEsol": 3.75, "RPBE": 2.83}, "work_functions_of_the_parted_faces_in_r²SCAN_eV": {"lower half": 4.98, "upper half": 4.97}}}, "other_low_forms": [{"r²SCAN_energy_over_the_given_form_J_m2": 0.01, "atoms_added_to_the_lower_and_the_upper_lead's_perfect_face": [0, 2], "r²SCAN_specific_resistance_fOhm_m2": 2.23}], "with_copper_for_comparison": {"Cu(111) | Ru(0001)": {"specific_resistance_fOhm_m2": {"r²SCAN": 1.05, "PBEsol": 1.06, "LAK": 1.04}, "work_of_adhesion_J_m2": {"r²SCAN": 3.33, "PBEsol": 3.56, "RPBE": 2.57}}, "Cu(111) | PtSi(010)": {"specific_resistance_fOhm_m2": {"r²SCAN": 1.2, "PBEsol": 1.18, "LAK": 1.23}, "work_of_adhesion_J_m2": {"r²SCAN": 2.51, "PBEsol": 2.68, "RPBE": 1.79}}}, "bonds_and_charges_in_r²SCAN": {"lower Ru | upper PtSi": {"spacing_of_the_two_first_layers_A": 2.16, "their_ranges_of_heights_A": [0.2, 0.55], "pairs_of_the_two_materials": {"Ru-Si": {"shortest_A": 2.34, "within_3.07_A": {"per_nm2": 17.8, "mean_A": 2.52}}, "Ru-Pt": {"shortest_A": 2.64, "within_3.37_A": {"per_nm2": 17.8, "mean_A": 2.88}}}, "atoms_at_the_interface": {"lower Ru": {"Ru": {"atoms": 16, "mean_bader_charge_e": -0.07}}, "upper PtSi": {"Si": {"atoms": 6, "mean_bader_charge_e": 0.86}, "Pt": {"atoms": 6, "mean_bader_charge_e": -1.03}}}}, "the leads' deeper relaxed planes": {"lower Ru": {"Ru": {"atoms": 32, "mean_bader_charge_e": 0.01}}, "upper PtSi": {"Si": {"atoms": 18, "mean_bader_charge_e": 1.22}, "Pt": {"atoms": 18, "mean_bader_charge_e": -1.12}}}, "net_bader_charge_e_per_nm2": {"lower Ru": -0.8, "upper PtSi": 0.8}}, "structure": {"about": "The relaxed slab. Its first 32 atoms and its next 36 are perfect crystal, which the lower and the upper lead continue.", "cell_A": [[5.5125, 0.0, 0.0], [0.0, 18.295, 0.0], [0.0, 0.0, 36.0]], "atoms_A": [["Ru", 0.0, -0.008, 8.634], ["Ru", 4.134, 2.279, 8.634], ["Ru", 2.756, 4.566, 8.634], ["Ru", 1.378, 6.853, 8.634], ["Ru", 0.0, 9.139, 8.634], ["Ru", 4.134, 11.426, 8.634], ["Ru", 2.756, 13.713, 8.634], ["Ru", 1.378, 16.0, 8.634], ["Ru", 2.756, -0.008, 8.634], ["Ru", 1.378, 2.279, 8.634], ["Ru", 0.0, 4.566, 8.634], ["Ru", 4.134, 6.853, 8.634], ["Ru", 2.756, 9.139, 8.634], ["Ru", 1.378, 11.426, 8.634], ["Ru", 0.0, 13.713, 8.634], ["Ru", 4.134, 16.0, 8.634], ["Ru", 1.378, 17.541, 6.5], ["Ru", 0.0, 1.533, 6.5], ["Ru", 4.134, 3.82, 6.5], ["Ru", 2.756, 6.106, 6.5], ["Ru", 1.378, 8.393, 6.5], ["Ru", 0.0, 10.68, 6.5], ["Ru", 4.134, 12.967, 6.5], ["Ru", 2.756, 15.254, 6.5], ["Ru", 4.134, 17.541, 6.5], ["Ru", 2.756, 1.533, 6.5], ["Ru", 1.378, 3.82, 6.5], ["Ru", 0.0, 6.106, 6.5], ["Ru", 4.134, 8.393, 6.5], ["Ru", 2.756, 10.68, 6.5], ["Ru", 1.378, 12.967, 6.5], ["Ru", 0.0, 15.254, 6.5], ["Si", 0.662, 7.358, 24.358], ["Si", 0.662, 13.456, 24.358], ["Si", 0.662, 1.26, 24.358], ["Si", 3.418, 9.421, 24.358], ["Si", 3.418, 15.519, 24.358], ["Si", 3.418, 3.323, 24.358], ["Pt", 1.681, 4.998, 24.358], ["Pt", 1.681, 11.096, 24.358], ["Pt", 1.681, 17.195, 24.358], ["Pt", 4.437, 5.682, 24.358], ["Pt", 4.437, 11.781, 24.358], ["Pt", 4.437, 17.879, 24.358], ["Si", 2.635, 6.372, 26.156], ["Si", 2.635, 12.47, 26.156], ["Si", 2.635, 0.273, 26.156], ["Si", 5.392, 4.309, 26.156], ["Si", 5.392, 10.407, 26.156], ["Si", 5.392, 16.506, 26.156], ["Pt", 1.616, 8.732, 26.156], ["Pt", 1.616, 14.83, 26.156], ["Pt", 1.616, 2.633, 26.156], ["Pt", 4.372, 8.047, 26.156], ["Pt", 4.372, 14.146, 26.156], ["Pt", 4.372, 1.949, 26.156], ["Si", 0.662, 7.358, 27.954], ["Si", 0.662, 13.456, 27.954], ["Si", 0.662, 1.26, 27.954], ["Si", 3.418, 9.421, 27.954], ["Si", 3.418, 15.519, 27.954], ["Si", 3.418, 3.323, 27.954], ["Pt", 1.681, 4.998, 27.954], ["Pt", 1.681, 11.096, 27.954], ["Pt", 1.681, 17.195, 27.954], ["Pt", 4.437, 5.682, 27.954], ["Pt", 4.437, 11.781, 27.954], ["Pt", 4.437, 17.879, 27.954], ["Ru", 1.329, 17.593, 14.921], ["Ru", 5.393, 1.505, 15.039], ["Ru", 4.164, 3.879, 14.999], ["Ru", 2.719, 6.084, 14.987], ["Ru", 1.404, 8.418, 15.104], ["Ru", 5.497, 10.692, 14.981], ["Ru", 4.121, 12.977, 14.939], ["Ru", 2.655, 15.26, 15.008], ["Ru", 4.065, 17.544, 14.943], ["Ru", 2.705, 1.552, 15.066], ["Ru", 1.383, 3.826, 14.949], ["Ru", 0.074, 6.077, 14.956], ["Ru", 4.19, 8.353, 15.116], ["Ru", 2.834, 10.727, 14.97], ["Ru", 1.457, 12.926, 15.031], ["Ru", 0.002, 15.265, 15.124], ["Ru", 5.458, 0.008, 12.897], ["Ru", 4.117, 2.296, 12.88], ["Ru", 2.747, 4.568, 12.918], ["Ru", 1.407, 6.888, 12.921], ["Ru", 0.006, 9.131, 12.95], ["Ru", 4.169, 11.439, 12.88], ["Ru", 2.748, 13.724, 12.89], ["Ru", 1.346, 16.01, 12.877], ["Ru", 2.73, 0.0, 12.892], ["Ru", 1.349, 2.264, 12.911], ["Ru", 0.026, 4.563, 12.861], ["Ru", 4.138, 6.855, 12.907], ["Ru", 2.805, 9.135, 12.931], ["Ru", 1.375, 11.409, 12.906], ["Ru", 0.029, 13.734, 12.918], ["Ru", 4.112, 15.976, 12.928], ["Ru", 1.361, 17.548, 10.756], ["Ru", 5.497, 1.537, 10.768], ["Ru", 4.129, 3.825, 10.767], ["Ru", 2.759, 6.113, 10.766], ["Ru", 1.386, 8.403, 10.789], ["Ru", 0.004, 10.674, 10.756], ["Ru", 4.141, 12.975, 10.755], ["Ru", 2.75, 15.257, 10.767], ["Ru", 4.122, 17.533, 10.763], ["Ru", 2.745, 1.535, 10.769], ["Ru", 1.385, 3.816, 10.76], ["Ru", 0.007, 6.115, 10.774], ["Ru", 4.142, 8.39, 10.776], ["Ru", 2.76, 10.679, 10.779], ["Ru", 1.372, 12.963, 10.768], ["Ru", 5.5, 15.252, 10.775], ["Si", 0.471, 7.392, 17.057], ["Si", 0.203, 13.56, 16.906], ["Si", 1.215, 1.068, 16.962], ["Si", 3.159, 9.371, 17.019], ["Si", 3.973, 15.705, 16.953], ["Si", 3.044, 3.183, 16.957], ["Pt", 1.473, 5.093, 17.353], ["Pt", 1.454, 11.205, 17.313], ["Pt", 1.942, 16.967, 17.408], ["Pt", 4.232, 5.592, 17.302], ["Pt", 4.197, 11.675, 17.345], ["Pt", 4.709, 18.064, 17.455], ["Si", 2.571, 6.405, 18.958], ["Si", 2.583, 12.506, 18.959], ["Si", 2.805, 0.251, 18.966], ["Si", 5.348, 4.276, 18.944], ["Si", 5.314, 10.377, 18.952], ["Si", 0.065, 16.489, 18.986], ["Pt", 1.579, 8.727, 18.95], ["Pt", 1.724, 14.742, 19.176], ["Pt", 1.676, 2.547, 18.907], ["Pt", 4.338, 8.06, 18.931], ["Pt", 4.452, 14.22, 18.907], ["Pt", 4.45, 2.05, 19.121], ["Si", 0.62, 7.364, 20.738], ["Si", 0.642, 13.414, 20.793], ["Si", 0.711, 1.266, 20.749], ["Si", 3.38, 9.415, 20.732], ["Si", 3.475, 15.515, 20.754], ["Si", 3.397, 3.354, 20.782], ["Pt", 1.642, 5.007, 20.782], ["Pt", 1.638, 11.086, 20.795], ["Pt", 1.755, 17.227, 20.806], ["Pt", 4.399, 5.685, 20.776], ["Pt", 4.395, 11.769, 20.778], ["Pt", 4.512, 17.85, 20.778], ["Si", 2.627, 6.375, 22.561], ["Si", 2.634, 12.463, 22.56], ["Si", 2.67, 0.287, 22.584], ["Si", 5.389, 4.316, 22.556], ["Si", 5.381, 10.401, 22.562], ["Si", 5.422, 16.498, 22.578], ["Pt", 1.608, 8.712, 22.553], ["Pt", 1.636, 14.814, 22.581], ["Pt", 1.631, 2.638, 22.56], ["Pt", 4.363, 8.062, 22.546], ["Pt", 4.386, 14.142, 22.559], ["Pt", 4.393, 1.965, 22.57]]}, "run_times": ["r²SCAN relaxation of a bulk crystal, in our DFT code (2 atoms): 9 s on 8 vCPUs (AMD EPYC).", "r²SCAN relaxation of a bulk crystal, in our DFT code (8 atoms): 27 s on 16 vCPUs (AMD EPYC).", "r²SCAN relaxation of the bulk crystals on their common plane lattice, in our DFT code (8 atoms): 49 s on 16 vCPUs (AMD EPYC).", "search for the stack's forms with the learned potentials PET-MAD-XS and PET-MAD, 4 runs (166 atoms): 774 to 1,482 s each on 16 vCPUs (Intel Xeon).", "r²SCAN relaxation of the stack, in our DFT code, 7 runs (163 to 168 atoms): 26 to 54 s each on one H100.", "r²SCAN single point of a strained bulk crystal, in our DFT code, 2 runs (2 to 8 atoms): 42 to 79 s each on 16 vCPUs (Intel Xeon).", "r²SCAN single point, in our DFT code, 3 runs (80 to 166 atoms): 51 to 110 s each on one H100.", "r²SCAN relaxation of one of the parted halves, in our DFT code, 2 runs (80 to 84 atoms): 179 to 189 s each on 16 vCPUs (AMD EPYC, Intel Xeon).", "r²SCAN single point, in our DFT code, in which at least one calculation stopped for want of memory: 469 s on 16 vCPUs (AMD EPYC).", "PBEsol relaxation of a bulk crystal, in our DFT code (2 atoms): 10 s on 8 vCPUs (AMD EPYC).", "PBEsol relaxation of a bulk crystal, in our DFT code (8 atoms): 21 s on 16 vCPUs (AMD EPYC).", "PBEsol single point, in our DFT code, 2 runs (80 to 84 atoms): 674 to 1,328 s each on 16 vCPUs (AMD EPYC, Intel Xeon).", "RPBE relaxation of a bulk crystal, in our DFT code (2 atoms): 11 s on 8 vCPUs (AMD EPYC).", "RPBE relaxation of a bulk crystal, in our DFT code (8 atoms): 25 s on 16 vCPUs (AMD EPYC).", "RPBE single point, in our DFT code, 2 runs (80 to 84 atoms): 680 to 746 s each on 16 vCPUs (AMD EPYC).", "r²SCAN single point, in our DFT code (84 atoms): 3,365 s on 16 vCPUs (Intel Xeon).", "PBEsol single point, in our DFT code (164 atoms): 52 s on one H100.", "RPBE single point, in our DFT code (164 atoms): 53 s on one H100.", "r²SCAN transmission in our DFT code, 2 runs (304 to 306 atoms): 278 to 286 s each on one H100.", "PBEsol transmission in our DFT code (304 atoms): 162 s on one H100.", "LAK transmission in our DFT code (304 atoms): 297 s on one H100.", "PBEsol+SOC transmission in our DFT code (304 atoms): 1,265 s on one H100."]}